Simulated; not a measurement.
{"formula": "Zr4RhCu", "space_group": "P4/mmm", "property": "relaxed structure and formation energy", "method": {"name": "r²SCAN", "program": "dft", "known_error": "On alloys and other crystals with few anions or none in our tests, it missed measured formation enthalpies by 0.05 eV per atom and volumes by 1.5% on average. Its competing phases and elements may have used any of our builds. Put on one zero, their energies agreed within 0.13 meV per atom in nine of ten, but about one magnetic run in fifty ended in another state."}, "notes": ["A learned potential took the relaxation's first steps, and DFT finished it. No distortion of lower symmetry was looked for, except any that an order of spins or orbitals brings, so the crystal may be unstable against one.", "The hull is built from a list of measured and predicted phases of these elements, in the same method. Most of those were relaxed by a learned potential and then loosely by DFT, which in a few left the potential's cell as it was.", "In our tests the cohesive energies of 22 transition metals missed by 0.4 eV per atom on average, and a compound carries its elements' errors in proportion.", "The states at the Fermi level are averaged over about 0.1 eV.", "A label such as Zr1 counts that element's sites, in the structure's order.", "The formation energy is relative to ω-Zr (lower in r²SCAN than its usual form), fcc Rh and fcc Cu."], "values": {"formation_energy_eV_per_atom": -0.353, "energy_above_hull_meV_per_atom": 25, "cohesive_energy_eV_per_atom": 5.7, "band_gap_eV": 0.0, "states_at_fermi_level_per_eV_per_atom": 0.61, "unenhanced_sommerfeld_coefficient_mJ_per_K2_per_mol_of_atoms": 1.43, "density_g_per_cm3": 7.58, "volume_Å3_per_atom": 19.39, "magnetic_order": "none", "dimensions_of_bonding": 3, "is_polar": false, "nearest_neighbours_Å": {"Zr–Rh": 2.84, "Zr–Cu": 2.87}, "neighbours": {"Zr1": "4 Cu at 2.87 Å and 9 Zr (4 at 3.12, 4 at 3.27 and 1 at 3.41 Å)", "Zr2": "4 Rh at 2.84 Å and 9 Zr (4 at 3.12, 4 at 3.27 and 1 at 3.29 Å)", "Rh": "8 Zr at 2.84 Å and 4 Rh at 3.27 Å", "Cu": "8 Zr at 2.87 Å and 4 Cu at 3.27 Å"}, "lowest_mixture_of_other_formulas": [{"formula": "Zr7Rh3", "space_group": "P6_3mc", "share_of_atoms": 0.476, "formation_energy_eV_per_atom": -0.532, "structure_is_from": "Alexandria"}, {"formula": "Zr2Cu", "space_group": "I4/mmm", "share_of_atoms": 0.429, "formation_energy_eV_per_atom": -0.128, "structure_is_from": "the Materials Project"}, {"formula": "Zr2RhCu", "space_group": "P2_1/m", "share_of_atoms": 0.095, "formation_energy_eV_per_atom": -0.532, "structure_is_from": "Alexandria"}], "energy_above_that_mixture_meV_per_atom": 6}, "structure": {"cell": {"a": 3.271, "c": 10.874}, "sites": [["Zr", "2g", 0, 0, 0.3432], ["Zr", "2h", 0.5, 0.5, 0.1513], ["Rh", "1a", 0, 0, 0], ["Cu", "1d", 0.5, 0.5, 0.5]], "relaxed_in": "r²SCAN", "before_relaxation": {"source": "a calculated one from the Open Quantum Materials Database", "space_group": "P4/mmm", "cell": {"a": 3.285, "c": 10.925}, "sites": [["Zr", "2g", 0, 0, 0.3434], ["Zr", "2h", 0.5, 0.5, 0.1526], ["Rh", "1a", 0, 0, 0], ["Cu", "1d", 0.5, 0.5, 0.5]]}}, "notes_on_the_results": {"notes": ["The crystal lies 25 meV per atom above another structure of this formula, one from our own calculations in space group P4/nbm. That structure has a formation energy of −0.377 eV per atom and 19.2 Å³ per atom, and is listed with 12 atoms in its primitive cell. On its own mesh of k-points, that structure's gap is zero in r²SCAN.", "No lower state came from starting with parallel or opposed spins."]}, "run_times": {"relaxation_and_ground_state": ["The learned potential PET-MAD, first guess at the structure, which DFT may not use (6 atoms): 12 s on 4 vCPUs (Intel Xeon).", "r²SCAN single point, 10 runs: from 7 s (6 atoms, 256 k-points, light settings) to 50 s (12 atoms, 128 k-points, spin-polarised, light settings) on 4 vCPUs (Intel Xeon), summing to 3.5 min.", "r²SCAN relaxation (6 atoms, 324 k-points, 5 steps): 30 s on 4 vCPUs (Intel Xeon).", "r²SCAN single point with band energies (6 atoms, 392 k-points, bands at 198 k-points): 38 s on 4 vCPUs (Intel Xeon).", "Together these used 19 vCPU-minutes."]}}